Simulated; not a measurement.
{"series": "Exchange of Br in TiBr4 with a co-reactant, in the gas", "what_changes": "the co-reactant", "about": "These values are gathered from the members' own records, and the series may have further members that aren't given here. A pair of members is compared in the methods that have both. The methods disagree on it if two put it in opposite orders, each by more than any stated margin, and it's otherwise too close to tell if one is within that margin. Signs are counted likewise. A percentage is null where the mean size is within the margin. Agreement between methods doesn't show that they're right.", "quantities": [{"quantity": "the reaction's enthalpy at 298 K, in kJ/mol", "methods_and_checks": ["Single points, in Gaussian bases, on PBE0-D3(BJ) structures, with shared vibrational and spin–orbit terms. CCSD(T) is in a triple-zeta basis, with MP2's correction to quadruple zeta. A member may never have been made. The check that follows covers only the members that are marked as within it. On 30 measured exchange enthalpies (nearly all the mean, per ligand, of replacing all of a centre's halides, methyls or hydrides with HF or water), ωB97M-V is off by a mean of 5 kJ/mol (11%), and passes the marks that were set beforehand."], "members": [{"member": "H2, which leaves H on the centre and gives H–Br", "ωB97M-V": 151.7, "PBE0-D3(BJ)": 167.4, "r²SCAN-D4": 182.5, "ωB97M(2)": 179.6, "CCSD(T)": 168.9}, {"member": "SiH4, which leaves H on the centre and gives SiH3–Br", "ωB97M-V": 80.8, "PBE0-D3(BJ)": 96.1, "r²SCAN-D4": 107.6, "ωB97M(2)": 108.2, "CCSD(T)": 98.0}, {"member": "HF, which leaves F on the centre and gives H–Br", "ωB97M-V": -28.4, "PBE0-D3(BJ)": -16.0, "r²SCAN-D4": -25.3, "ωB97M(2)": -9.9, "CCSD(T)": -10.0}, {"member": "NH3, which leaves NH2 on the centre and gives H–Br", "ωB97M-V": 54.9, "PBE0-D3(BJ)": 65.2, "r²SCAN-D4": 68.1, "ωB97M(2)": 73.6, "CCSD(T)": 62.4}, {"member": "H2O, which leaves OH on the centre and gives H–Br", "ωB97M-V": 4.3, "PBE0-D3(BJ)": 16.4, "r²SCAN-D4": 13.4, "ωB97M(2)": 22.7, "CCSD(T)": 16.5}, {"member": "H2S, which leaves SH on the centre and gives H–Br", "ωB97M-V": 53.1, "PBE0-D3(BJ)": 53.0, "r²SCAN-D4": 55.3, "ωB97M(2)": 58.8, "CCSD(T)": 54.6}], "agreement": {"margin": 4.0, "all methods": {"on_each_member's_sign": {"agree": 6, "disagree": 0}, "on_each_pair's_order": {"agree": 14, "disagree": 0, "too_close_to_tell": 1}}, "PBE0-D3(BJ) against ωB97M-V": {"on_each_member's_sign": {"agree": 6, "disagree": 0}, "on_each_pair's_order": {"agree": 14, "disagree": 0, "too_close_to_tell": 1}, "mean_difference": 11.0, "mean_absolute_difference_as_percent_of_the_mean_size": 17.7, "mean_absolute_difference_in_changes_between_members_as_percent_of_their_mean_size": 8.3}, "r²SCAN-D4 against ωB97M-V": {"on_each_member's_sign": {"agree": 6, "disagree": 0}, "on_each_pair's_order": {"agree": 14, "disagree": 0, "too_close_to_tell": 1}, "mean_difference": 14.2, "mean_absolute_difference_as_percent_of_the_mean_size": 22.8, "mean_absolute_difference_in_changes_between_members_as_percent_of_their_mean_size": 19.3}, "ωB97M(2) against ωB97M-V": {"on_each_member's_sign": {"agree": 6, "disagree": 0}, "on_each_pair's_order": {"agree": 14, "disagree": 0, "too_close_to_tell": 1}, "mean_difference": 19.4, "mean_absolute_difference_as_percent_of_the_mean_size": 31.2, "mean_absolute_difference_in_changes_between_members_as_percent_of_their_mean_size": 12.2}, "CCSD(T) against ωB97M-V": {"on_each_member's_sign": {"agree": 6, "disagree": 0}, "on_each_pair's_order": {"agree": 14, "disagree": 0, "too_close_to_tell": 1}, "mean_difference": 12.3, "mean_absolute_difference_as_percent_of_the_mean_size": 19.8, "mean_absolute_difference_in_changes_between_members_as_percent_of_their_mean_size": 10.5}}}, {"quantity": "the saddle point's enthalpy over the separate reactants at 298 K, in kJ/mol", "methods_and_checks": ["Single points, in Gaussian bases, on PBE0-D3(BJ) structures, with shared vibrational and spin–orbit terms. CCSD(T) is in a triple-zeta basis, with MP2's correction to quadruple zeta. A member may never have been made. The check that follows covers only the members that are marked as within it. A check on 9 measured activation energies (of β-hydride elimination from alkyls of B, Al and Ga, and of the decay of SiH4, Si2H6 and GeH4) missed its marks, as only 5 gave a saddle in PBE0. With ωB97M-V added for such saddles, 9 of the same cases give one, and ωB97M-V is off by a mean of 10 kJ/mol (6.3%), and most on Si2H6, whose saddle lies under its products. Its changes between like molecules are 83% off, and too few are clear for a verdict. Any complex of the two reactants isn't calculated here. Where a Lewis acid meets a base such as NH3 or H2O, the barrier from their complex can be higher by 100 kJ/mol or more."], "members": [{"member": "H2, which leaves H on the centre and gives H–Br", "ωB97M-V": 166.0, "PBE0-D3(BJ)": 163.7, "r²SCAN-D4": 174.1, "ωB97M(2)": 185.1, "CCSD(T)": 176.6}, {"member": "SiH4, which leaves H on the centre and gives SiH3–Br", "ωB97M-V": 123.2, "PBE0-D3(BJ)": 109.4, "r²SCAN-D4": 119.8, "ωB97M(2)": 128.8, "CCSD(T)": 123.3}, {"member": "HF, which leaves F on the centre and gives H–Br", "ωB97M-V": 34.8, "PBE0-D3(BJ)": 31.4, "r²SCAN-D4": 19.9, "ωB97M(2)": 44.2, "CCSD(T)": 43.7}, {"member": "NH3, which leaves NH2 on the centre and gives H–Br", "ωB97M-V": 80.0, "PBE0-D3(BJ)": 67.2, "r²SCAN-D4": 65.1, "ωB97M(2)": 91.8, "CCSD(T)": 82.3}, {"member": "H2O, which leaves OH on the centre and gives H–Br", "ωB97M-V": 43.3, "PBE0-D3(BJ)": 39.3, "r²SCAN-D4": 33.8, "ωB97M(2)": 55.7, "CCSD(T)": 49.1}, {"member": "H2S, which leaves SH on the centre and gives H–Br", "ωB97M-V": 93.4, "PBE0-D3(BJ)": 71.8, "r²SCAN-D4": 73.7, "ωB97M(2)": 96.5, "CCSD(T)": 93.1}], "agreement": {"margin": 4.0, "all methods": {"on_each_member's_sign": {"agree": 6, "disagree": 0}, "on_each_pair's_order": {"agree": 15, "disagree": 0}}, "PBE0-D3(BJ) against ωB97M-V": {"on_each_member's_sign": {"agree": 6, "disagree": 0}, "on_each_pair's_order": {"agree": 15, "disagree": 0}, "mean_difference": -9.65, "mean_absolute_difference_as_percent_of_the_mean_size": 10.7, "mean_absolute_difference_in_changes_between_members_as_percent_of_their_mean_size": 15.0}, "r²SCAN-D4 against ωB97M-V": {"on_each_member's_sign": {"agree": 6, "disagree": 0}, "on_each_pair's_order": {"agree": 15, "disagree": 0}, "mean_difference": -9.05, "mean_absolute_difference_as_percent_of_the_mean_size": 13.0, "mean_absolute_difference_in_changes_between_members_as_percent_of_their_mean_size": 19.7}, "ωB97M(2) against ωB97M-V": {"on_each_member's_sign": {"agree": 6, "disagree": 0}, "on_each_pair's_order": {"agree": 15, "disagree": 0}, "mean_difference": 10.2, "mean_absolute_difference_as_percent_of_the_mean_size": 11.4, "mean_absolute_difference_in_changes_between_members_as_percent_of_their_mean_size": 11.3}, "CCSD(T) against ωB97M-V": {"on_each_member's_sign": {"agree": 6, "disagree": 0}, "on_each_pair's_order": {"agree": 15, "disagree": 0}, "mean_difference": 4.57, "mean_absolute_difference_as_percent_of_the_mean_size": 5.2, "mean_absolute_difference_in_changes_between_members_as_percent_of_their_mean_size": 9.3}}}]}